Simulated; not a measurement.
{"formula": "Rb3LaCe2S6", "space_group": "C2/m", "property": "magnetic ordering temperature, exchange couplings and magnons", "method": {"name": "r²SCAN+rVV10 fit to collinear orders' energies, with a classical Monte Carlo", "program": "The DFT code and UppASD 6.0.2", "known_error": "Our tests had too few crystals with such spins to give its error."}, "notes": ["These values belong to the calculated collinear order, which may well not be the real one, and another order would have others.", "The couplings are from the energies of collinear orders, with the relaxed crystal held. 16 runs were made, in cells of up to 24 atoms. The k-meshes have 30 to 64 points.", "The Curie–Weiss temperature is much rougher than an ordering temperature, and can have the wrong sign where couplings compete.", "With the same couplings, quantum spins S would have mean-field and Curie–Weiss temperatures (S + 1)/S times as large as these classical ones.", "The remaining notes are on the crystal's structure and ground state.", "r²SCAN leaves the 4f electron of trivalent Ce at the Fermi level, which can make an insulator a metal. A partly filled 4f shell has several states in r²SCAN, and a calculation can end in one that is up to 0.1 eV per atom above the lowest.", "r²SCAN+rVV10 can choose the wrong magnetic order, or give one to a crystal that really has none."], "caution": "Some of these results are doubtful; see the notes after them.", "structure": {"cell": {"a": 7.379, "b": 12.782, "c": 7.983, "beta": 107.95}, "sites": [["Rb", "2a", 0, 0, 0], ["Rb", "4g", 0, 0.3335, 0], ["La", "2d", 0, 0.5, 0.5], ["Ce", "4h", 0, 0.1666, 0.5], ["S", "4i", 0.2306, 0, 0.6999], ["S", "8j", 0.2347, 0.3319, 0.6998]], "relaxed_in": "r²SCAN+rVV10", "starting_structure": "a calculated one from the Alexandria database"}, "values": {"curie_temperature_K": null}, "ground_state": {"method": "r²SCAN+rVV10", "program": "dft", "energy_above_hull_meV_per_atom": 0, "magnetic_order": "ferromagnetic", "kind_of_order_is_decided_in_this_method": false}, "notes_on_the_results": {"notes": ["Those differ slightly, which adds to the error of any difference between the runs, and can by itself fail a check.", "Because of the f moments of Ce, none of the figures below is given as a value.", "They are fitted to E = −Σ J e·e over pairs of unit vectors, so a positive J favours parallel spins. There are 7 couplings, out to 8.5 Å, which take in those of longer bonds. Of the couplings, 1 is too small to tell from none, and taken as none. The fit has no separate term for one bond within that reach, at 8.52 Å, so its coupling is either missing or taken in by others. The fit misses the energies by 0.00 meV per spin, where those energies span 0.64 meV per spin. The spins are Ce 1.0 μB, by the orders' net moments. Spin–orbit coupling is left out, and the functional describes the f moments of Ce badly, so what follows may be far from the truth.", "The chief couplings in meV, each with the first atom's number of such neighbours: Ce–Ce +0.09 (3 at 4.26 Å), −0.14 (2 at 7.38 Å), +0.11 (4 at 7.38 Å), 0.00 (2 at 7.98 Å), +0.05 (2 at 8.52 Å).", "All of one atom's couplings add up to: Ce +0.52 meV.", "Cooled in UppASD, the model ends in a spiral or canted state, 0.01 meV per spin below this order. That gain is 2.4% of the cooled state's energy. In that state the Ce–Ce pairs at 7.38 Å that are parallel in this order have a mean cosine of +0.64, and the Ce–Ce pairs at 8.52 Å that are parallel in this order have a mean cosine of +0.31.", "In a classical Monte Carlo (UppASD) the cooled state orders at 0.76 K, against 2.1 K in mean field. That state isn't the collinear order that was calculated. In one direction its order has next to no stiffness, since its layers or chains are hardly coupled or since couplings cancel, and a lone layer or chain of such spins never quite orders. So the Monte Carlo's figure is only an estimate: the temperature at which the order spreads across the finite sample that was simulated, or across one of its layers. Whether and where the real crystal orders would depend on its anisotropy and on quantum fluctuations, which are left out. The Curie–Weiss temperature is +2.0 K for these classical spins.", "The fit has strong couplings of opposite signs at about 7.4 Å. They may stand in for a longer bond that it lacks, in which case its ordering temperature and magnons may be far off.", "The remaining notes are on the crystal's structure and ground state.", "The magnetic order is undecided, since the lowest states are too close to rank with confidence.", "The gap depends on the order: in r²SCAN+rVV10 and on the same k-points, another state, with opposed spins and no net moment, has a gap that is 0.09 eV wider.", "Beside the open 4f shell of trivalent Ce, the gap in r²SCAN+rVV10 usually opens at the 4f levels, and one of this size was typically a third of HSE06's in our tests."]}, "run_times": {"this_property": ["r²SCAN+rVV10 single point, 11 runs (spin-polarised): from 13 s (24 atoms, 30 k-points) to 64 s (24 atoms, 32 k-points) on 16 vCPUs, summing to 4.7 min.", "r²SCAN+rVV10 single point, 5 runs (spin-polarised): from 39 s to 2.0 min (both of those: 24 atoms, 30 k-points) on 16 vCPUs, summing to 7.1 min.", "UppASD, classical Heisenberg Monte Carlo temperature scan with the model's ground state (2 spins and 13 couplings per cell, supercells of some thousands of spins): 29 s on 16 vCPUs (AMD EPYC).", "Together these used 3.3 vCPU-hours."]}}